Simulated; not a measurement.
{"formula": "Cs3Hg2Cl2F5", "space_group": "I4/mmm", "property": "electric field gradients and quadrupole couplings", "method": {"name": "r²SCAN+rVV10", "program": "dft", "known_error": "These runs use's own PAW data, which differ from the ground state's."}, "notes": ["The gradients are for atoms at rest. Vzz is the tensor's principal value of largest size. A coupling is the size of eQVzz/h, for the isotope's tabulated quadrupole moment Q (Stone, IAEA, INDC(NDS)-0833, 2021). A site's number counts its element's sites in the structure's order.", "Spin–orbit coupling is left out, which can move the gradients at and beside Hg. In our tests it moved some heavy elements' by next to nothing, and Bi's in Bi₂Se₃ by over half.", "We haven't compared a gradient at Hg with measurement, so the known error doesn't cover it.", "The remaining notes are on the crystal's structure and ground state.", "The gap of a halide in r²SCAN+rVV10 is typically 25 to 35% too narrow, by our tests."], "values": {"sites": {"Cs1": {"Vzz_1e21_V_per_m2": 2.24, "asymmetry": 0.0, "isotope": "133Cs", "quadrupole_coupling_size_MHz": 0.185, "highest_NQR_line_MHz": 0.04}, "Cs2": {"Vzz_1e21_V_per_m2": 2.91, "asymmetry": 0.0, "isotope": "133Cs", "quadrupole_coupling_size_MHz": 0.241, "highest_NQR_line_MHz": 0.052}, "Hg": {"Vzz_1e21_V_per_m2": -14.0, "asymmetry": 0.0, "Vzz_axis": "along c (towards a neighbouring F)", "isotope": "201Hg", "quadrupole_coupling_size_MHz": 131, "highest_NQR_line_MHz": 65.7}, "Cl": {"Vzz_1e21_V_per_m2": 14.3, "asymmetry": 0.0, "isotope": "35Cl", "quadrupole_coupling_size_MHz": 28.2, "highest_NQR_line_MHz": 14.1}, "F1": {"Vzz_1e21_V_per_m2": 14.4, "asymmetry": 0.0}, "F2": {"Vzz_1e21_V_per_m2": 10.1, "asymmetry": 0.07}}}, "structure": {"cell": {"a": 4.745, "c": 24.564}, "sites": [["Cs", "2a", 0, 0, 0], ["Cs", "4e", 0, 0, 0.1648], ["Hg", "4e", 0, 0, 0.4094], ["Cl", "4e", 0, 0, 0.3069], ["F", "2b", 0, 0, 0.5], ["F", "8g", 0, 0.5, 0.0851]], "relaxed_in": "r²SCAN+rVV10", "starting_structure": "a calculated one from the Alexandria database"}, "ground_state": {"method": "r²SCAN+rVV10", "program": "dft", "energy_above_hull_meV_per_atom": 4, "magnetic_order": "none"}, "run_times": {"this_property": ["r²SCAN+rVV10 single point with electric field gradients (12 atoms, 128 k-points): 21 s on 4 vCPUs (Intel Xeon)."]}}